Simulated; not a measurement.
{"formula": "Co2Sn13", "space_group": "P-1", "property": "band gap", "method": {"name": "HSE06, without phonons or spin–orbit coupling", "program": "dft", "known_error": "In our tests HSE06 closed several narrow gaps, of up to 0.3 eV, and an optical one of 0.75 eV. A zero can also be false where the real crystal has a lower symmetry."}, "notes": ["The remaining notes are on the crystal's structure and ground state.", "r²SCAN puts the magnetic metals Cr, Fe and Co too low in energy beside many of their compounds, so one that has been made can seem unstable, most of all where that element is among its competing phases. r²SCAN puts grey tin, the reference for Sn, about 0.1 eV per atom too far below white tin, the metal (against the real difference in Mehl et al., arXiv:2010.07168). So a metal's formation energy can be about 0.1 eV too high for each Sn atom, as our fit to measured intermetallics also finds, with a wide scatter. That changes its energy above the hull only where elemental Sn is a competing phase."], "structure": {"cell": {"a": 6.883, "b": 6.913, "c": 8.971, "alpha": 65.85, "beta": 87.51, "gamma": 85}, "sites": [["Co", "2i", 0.1004, 0.9613, 0.2639], ["Sn", "1a", 0, 0, 0], ["Sn", "2i", 0.0368, 0.3585, 0.1706], ["Sn", "2i", 0.2279, 0.2417, 0.6628], ["Sn", "2i", 0.2247, 0.9144, 0.5419], ["Sn", "2i", 0.2295, 0.5802, 0.3318], ["Sn", "2i", 0.4051, 0.5125, 0.8179], ["Sn", "2i", 0.4365, 0.0729, 0.1366]], "relaxed_in": "r²SCAN", "starting_structure": "a calculated one from the Alexandria database"}, "values": {"band_gap_eV": 0.0, "band_gap_with_spin_orbit_eV": null}, "ground_state": {"method": "r²SCAN", "program": "dft", "energy_above_hull_meV_per_atom": 126, "band_gap_eV": 0.0, "band_gap_with_spin_orbit_eV": 0.0, "magnetic_order": "none"}, "notes_on_the_results": {"notes": ["HSE06 with spin–orbit coupling wasn't run, since so plain a metal would have no gap with it either."]}, "run_times": {"this_property": ["HSE06 single point with band energies (15 atoms, 48 k-points, bands at 10 k-points): 6.9 min on 32 vCPUs (AMD EPYC)."]}}